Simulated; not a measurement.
{"material": "Pnma LaScO₃(100) on P4₂/mnm IrO₂(100)", "what": "A dielectric film's permittivity, and the inverse capacitance of its ideal interface, calculated in r²SCAN+rVV10", "check_against_measurements": "The interface capacitance from this method failed its check against measurements, so it is only an ideal, abrupt interface's and shouldn't be taken for a real device's. On six measured capacitors it did worse than guessing, being about 60 m²/F too low for two of amorphous Al₂O₃, for which sapphire stood in, and from 7 too low to 9 too high for the others. The permittivities were far better than guessing, but also missed the bars that were set beforehand: the static one through a few crystals with soft modes, and the electronic one narrowly.", "cell": {"method": "Both lattices are from r²SCAN+rVV10 in VASP, and the electrode is strained to fit the film. This is the pair's smallest fit, whose faces needn't be those that would grow. The learned potential PET-MAD, with D3's dispersion, relaxed 32 placings and chose the endings and how the two lie. r²SCAN+rVV10 in our DFT code then relaxed the stack to 0.01 eV/Å, within any symmetry that it nearly had, and with the electrode's last 3 Å held where that potential left it. The DFT runs have no spin. It wasn't searched for unstable modes, and nothing tests whether the two would react.", "film": {"bulk_lattice_lengths_A": [5.786, 8.083, 5.672], "atoms": 90, "thickness_between_outer_atoms_A": 25.0, "plane_at_the_interface_before_relaxing": "2 O"}, "electrode": {"bulk_lattice_lengths_A": [4.47, 4.47, 3.159], "atoms": 54, "thickness_between_outer_atoms_A": 12.5, "plane_at_the_interface_before_relaxing": "3 O", "strain_in_the_plane": "+4.4% and +3.6%"}, "shortest_distance_across": "1.96 Å, from the electrode's Ir to the film's O"}, "definitions": "The permittivity is along the film's normal. For a film of thickness t, 1/C per area is t/(ε ε₀) plus this one interface's inverse capacitance, and a capacitor's other interface adds its own. t counts from where the film would begin if all its atoms had the density of its middle, and each Å by which that plane is moved into the film adds 11.29/ε m²/F. A negative value only means that the film acts thinner than t. The added oxide thickness is the same quantity in Å of SiO₂. The electrode's imperfect screening is included. A small part of that, the Fermi level's rise within its bands, was worked out from its levels outside the program. Here t counts from 0.14 Å above the electrode's highest atom. Our DFT code's own output counts t from the input's dielectric_boundary, midway between the two sides, and lacks that small part, so it prints another value.", "with_relaxed_ions": {"method": "r²SCAN+rVV10, on 5×3 k-points with 0.15 eV of Gaussian smearing. A charged sheet over the film draws in 3×10¹² electrons per cm², and the values come from a straight line through the potential's change in the film. The ions relax in its field, at 0 K, with the film free along its normal and in shear but clamped in its plane. Constant forces cancel those that the first relaxation left.", "program": "Our DFT code (PAW, 500 eV)", "known_error": "The permittivity was a median of 4% from measurements at room temperature, on 39 crystals, but four of the five measured above 30 came out 18 to 110% too high. The inverse capacitance failed its check, and in trials on about 40 stacks a thicker film, a tighter relaxation or an electrode's finer k-mesh moved it by up to 0.8 m²/F, but for one that then fell into another structure.", "warnings": ["Some of these results are doubtful; see the notes after them."], "why_null": "The film is too thin or uneven for one permittivity, which varies by 12% in its middle.", "errors_from_the_lines_bend_and_any_leak_alone": {"permittivity": 4.0, "inverse_capacitance_m2_per_F": 0.6}, "static_permittivity": null, "inverse_interface_capacitance_m2_per_F": 0.8, "added_oxide_thickness_A": 0.3, "notes_on_the_results": {"warnings": ["The gate stack's results may be inaccurate because the permittivity varies by 11.9% near the middle of the film. Use a thicker film of one material."]}}, "with_frozen_ions": {"method": "r²SCAN+rVV10, on 5×3 k-points with 0.15 eV of Gaussian smearing. A charged sheet over the film draws in 3×10¹² electrons per cm², and the values come from a straight line through the potential's change in the film. The ions are frozen.", "program": "Our DFT code (PAW, 500 eV)", "known_error": "The permittivity was 5% too high on average, against 36 measured crystals. This inverse capacitance wasn't compared with measurements. A k-mesh twice as fine moved it by up to 0.3 m²/F on ten electrodes. VASP repeated it within 0.5 on five of the six stacks that had a value in both codes.", "errors_from_the_lines_bend_and_any_leak_alone": {"permittivity": 0.02, "inverse_capacitance_m2_per_F": 0.1}, "electronic_permittivity": 4.66, "inverse_interface_capacitance_m2_per_F": 0.9, "added_oxide_thickness_A": 0.3}, "bulk_crystal": {"method": "The dielectric response of the film's bulk crystal in r²SCAN+rVV10, along the film's normal, at 0 K and in a fixed cell", "program": "our DFT code", "known_error": "Against measurements, the electronic value was 5% too high on average (41 crystals). The static one was a median of 5% off (43), but up to 60% too high where a mode is soft, and over three times too high in rutile.", "pressure_at_this_lattice_GPa": -0.8, "static_permittivity": 28.2, "electronic_permittivity": 4.65}, "structure": {"about": "As relaxed above. The first 90 atoms are the film's.", "cell_in_the_plane_A": [[5.672, 0.0], [0.0, 8.083]], "symbols": "O O La O Sc Sc O La O O O O La O Sc Sc O La O O O O La O Sc Sc O La O O O O La O Sc Sc O La O O O O La O Sc Sc O La O O O O La O Sc Sc O La O O O O La O Sc Sc O La O O O O La O Sc Sc O La O O O O La O Sc Sc O La O O O Ir O O Ir O O Ir O O Ir O O Ir O O Ir O O Ir O O Ir O O Ir O O Ir O O Ir O O Ir O O Ir O O Ir O O Ir O O Ir O O Ir O O Ir O", "positions_A": "3.75 3.88 43.98; 3.75 0.08 43.98; 2.97 6.02 43.25; 0.53 1.98 43.35; 5.53 0.06 43.06; 5.53 3.91 43.06; 5.33 6.02 42.99; 2.83 1.98 42.95; 1.66 4.38 41.96; 1.66 7.66 41.96; 4.59 3.60 41.34; 4.59 0.36 41.34; 0.13 6.02 40.51; 2.32 1.98 40.41; 2.84 -0.03 40.25; 2.84 3.99 40.25; 3.40 6.02 40.17; 5.65 1.98 39.93; 1.20 4.42 39.04; 1.20 7.62 39.04; 4.01 3.60 38.52; 4.01 0.36 38.51; 2.80 6.02 37.62; 0.57 1.98 37.52; 0.02 -0.05 37.34; 0.02 4.01 37.34; 5.14 6.02 37.16; 2.92 1.98 37.10; 1.70 4.43 36.17; 1.70 7.61 36.17; 4.54 3.58 35.63; 4.54 0.38 35.63; 0.09 6.02 34.70; 2.31 1.98 34.65; 2.87 -0.04 34.46; 2.87 4.00 34.46; 3.42 6.02 34.27; 5.64 1.98 34.20; 1.19 4.42 33.28; 1.19 7.63 33.28; 4.03 3.58 32.76; 4.02 0.38 32.75; 2.81 6.02 31.82; 0.58 1.98 31.74; 0.03 -0.04 31.57; 0.03 4.01 31.57; 5.15 6.02 31.40; 2.93 1.98 31.31; 1.69 4.43 30.37; 1.71 7.62 30.39; 4.53 3.58 29.89; 4.54 0.37 29.87; 0.10 6.03 28.92; 2.32 1.98 28.85; 2.86 -0.06 28.68; 2.88 4.03 28.68; 3.45 6.03 28.47; 5.65 1.97 28.48; 1.26 4.47 27.44; 1.18 7.63 27.53; 4.07 3.55 27.07; 4.01 0.36 26.97; 2.81 6.05 25.92; 0.56 2.00 26.03; 0.03 -0.02 25.82; 0.00 4.01 25.86; 5.21 6.04 25.61; 2.92 1.98 25.63; 1.45 4.21 24.38; 1.76 7.89 24.71; 4.36 3.50 24.31; 4.60 0.43 24.10; 0.00 5.96 23.08; 2.57 1.98 22.72; 2.91 7.99 22.99; 2.92 4.07 22.93; 3.28 6.03 23.40; 0.11 2.12 22.95; 1.57 4.38 21.35; 1.26 7.49 21.75; 4.49 4.38 21.61; 4.06 -0.23 21.24; 2.90 6.04 20.26; 0.00 1.99 20.66; 0.11 -0.04 20.11; 5.71 3.99 19.91; 5.55 6.05 19.29; 2.97 1.93 20.19; 3.92 3.62 19.02; 1.87 0.34 19.05; 0.42 5.74 6.00; 1.83 6.75 6.94; 1.63 4.87 7.74; 0.62 7.62 8.13; 4.70 6.73 9.03; 3.09 5.85 9.88; 0.26 5.85 10.30; 1.88 6.72 11.15; 1.62 4.88 11.98; 0.68 7.57 12.43; 4.71 6.72 13.25; 3.07 5.86 14.07; 0.24 5.86 14.54; 1.88 6.72 15.37; 1.63 4.84 16.12; 0.70 7.55 16.70; 4.71 6.72 17.48; 2.95 5.93 18.05; 2.31 0.35 6.00; 3.73 1.36 6.94; 3.52 7.57 7.74; 2.51 2.23 8.13; 0.92 1.34 9.03; 4.98 0.46 9.88; 2.15 0.46 10.30; 3.77 1.33 11.15; 3.51 7.58 11.98; 2.57 2.18 12.43; 0.94 1.33 13.25; 4.97 0.48 14.07; 2.13 0.48 14.56; 3.78 1.33 15.38; 3.57 7.55 16.13; 2.63 2.14 16.73; 0.94 1.29 17.51; 4.88 0.50 18.31; 4.20 3.04 6.00; 5.62 4.06 6.94; 5.41 2.18 7.74; 4.40 4.93 8.13; 2.81 4.03 9.03; 1.20 3.16 9.88; 4.04 3.15 10.30; 5.66 4.02 11.15; 5.40 2.19 11.98; 4.46 4.88 12.43; 2.82 4.02 13.25; 1.19 3.16 14.07; 4.01 3.16 14.56; 5.66 4.01 15.35; 5.44 2.19 16.19; 4.50 4.87 16.64; 2.84 4.05 17.43; 1.29 3.14 18.45"}, "notes_on_the_results": {"warnings": ["At the interface, 1 O of the film's atoms lost at least half of their bonds within it."]}, "run_times": ["structure search with the learned potential PET-MAD and D3 (144 atoms): 464 s on 16 vCPUs (AMD EPYC).", "r²SCAN+rVV10 relaxation of the stack in our DFT code (144 atoms): 467 s on 32 vCPUs (AMD EPYC).", "r²SCAN+rVV10 gating of the stack with frozen ions in our DFT code (144 atoms): 1,005 s on 16 vCPUs (AMD EPYC).", "r²SCAN+rVV10 gating of the stack with relaxed ions in our DFT code (144 atoms): 2,281 s on 32 vCPUs (AMD EPYC).", "r²SCAN+rVV10 dielectric response of the bulk crystal in our DFT code (20 atoms): 153 s on 16 vCPUs (AMD EPYC)."]}